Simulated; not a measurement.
{"formula": "YPd4Ag", "space_group": "F-43m", "property": "plasma frequency and Fermi velocity", "method": {"name": "r²SCAN", "program": "The DFT code and BoltzTraP2 26.3.1", "known_error": "In our tests on 28 metals, its plasma frequencies missed the measured ones by 13% in the median and were mostly too high, most of all in the magnets Fe and FeSn, at 1.7 and 2.6 times the measured."}, "notes": ["BoltzTraP2 interpolated the bands from 172 irreducible k-points. The sums over the Fermi surface are at 300 K, without spin–orbit coupling. The plasma frequency is Drude's, unscreened. All electrons are taken to have one mean free path λ, which isn't calculated. Correlations that make electrons heavier are left out."], "values": {"plasma_frequency_eV": 4.41, "rms_fermi_velocity_1e5_m_per_s": 4.21, "resistivity_times_mean_free_path_1e-16_ohm_m2": 11.8}, "structure": {"cell": {"a": 7.484}, "sites": [["Y", "4a", 0, 0, 0], ["Pd", "16e", 0.6246, 0.6246, 0.6246], ["Ag", "4c", 0.25, 0.25, 0.25]], "relaxed_in": "r²SCAN", "starting_structure": "a calculated one from the Alexandria database"}, "ground_state": {"method": "r²SCAN", "program": "dft", "energy_above_hull_meV_per_atom": 56, "magnetic_order": "none"}, "notes_on_the_results": {"notes": ["On their own k-mesh, these sums have 0.74 states per eV and atom at the Fermi level."]}, "run_times": {"this_property": ["r²SCAN single point with band energies, 5 runs (6 atoms, 432 k-points): from 9 s (bands at 35 k-points) to 34 s (bands at 320 k-points) on 4 vCPUs (AMD EPYC), summing to 1.8 min.", "BoltzTraP2, band interpolation and Boltzmann transport, 3 runs (6 atoms, 5 bands): from 4 s (35 irreducible k-points) to 5 s (172 irreducible k-points) on 4 vCPUs (AMD EPYC), summing to 14 s.", "Together these used 8.1 vCPU-minutes."]}}